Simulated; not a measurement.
{"formula": "SrLaNpO6", "space_group": "P-31c", "property": "band gap", "method": {"name": "HSE06, without phonons or spin–orbit coupling, but for the values that name the coupling", "program": "dft", "known_error": "In our three tests on gaps that end in an empty f level, HSE06 without spin–orbit coupling lay 0 to 1.1 eV above the measured optical gap."}, "notes": ["The change that spin–orbit coupling makes to the gap is from HSE06 made self-consistent with it."], "values": {"band_gap_eV": 3.0, "gap_type": "indirect, but nearly direct", "valence_top_at": "Γ", "conduction_bottom_at": "M", "least_direct_gap_eV": 3.01, "least_direct_gap_at": "Γ", "band_gap_with_spin_orbit_eV": 2.67, "least_direct_gap_with_spin_orbit_eV": 2.68}, "structure": {"cell": {"a": 6.005, "c": 9.412}, "sites": [["Sr", "2c", "1/3", "2/3", 0.25], ["La", "2b", 0, 0, 0], ["Np", "2d", "2/3", "1/3", 0.25], ["O", "12i", 0.0578, 0.3786, 0.6333]], "relaxed_in": "r²SCAN", "starting_structure": "a calculated one from the Alexandria database"}, "ground_state": {"method": "r²SCAN", "program": "dft", "energy_above_hull_meV_per_atom": 129, "band_gap_eV": 1.34, "band_gap_with_spin_orbit_eV": 1.09, "magnetic_order": "none"}, "run_times": {"this_property": ["HSE06 single point with band energies, 2 runs (18 atoms): 61 s (18 k-points, bands at 2 k-points) and 2.8 min (75 k-points, bands at 4 k-points) on 16 vCPUs (Intel Xeon).", "HSE06+SOC single point with band energies (18 atoms, 18 k-points, bands at 2 k-points): 7.3 min on 16 vCPUs (Intel Xeon).", "Together these used 3.0 vCPU-hours."]}}